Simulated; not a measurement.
{"formula": "NiCu4Zn15", "space_group": "P4/mmm", "property": "relaxed structure and formation energy", "method": {"name": "r²SCAN", "program": "dft", "known_error": "On alloys and other crystals with few anions or none in our tests, it missed measured formation enthalpies by 0.05 eV per atom and volumes by 1.5% on average. Its competing phases and elements may have used any of our builds. Put on one zero, their energies agreed within 0.13 meV per atom in nine of ten, but about one magnetic run in fifty ended in another state."}, "notes": ["A learned potential took the relaxation's first steps, and DFT finished it. No distortion of lower symmetry was looked for, except any that an order of spins or orbitals brings, so the crystal may be unstable against one.", "The hull is built from a list of measured and predicted phases of these elements, in the same method. Most of those were relaxed by a learned potential and then loosely by DFT, which in a few left the potential's cell as it was.", "In our tests the cohesive energies of 22 transition metals missed by 0.4 eV per atom on average, and a compound carries its elements' errors in proportion.", "The states at the Fermi level are averaged over about 0.1 eV.", "A label such as Cu1 counts that element's sites, in the structure's order.", "The formation energy is relative to ferromagnetic fcc Ni, fcc Cu and hcp Zn.", "Our list of phases has no other structure of this formula, so none was compared."], "structure": {"cell": {"a": 3.735, "c": 18.625}, "sites": [["Ni", "1a", 0, 0, 0], ["Cu", "2g", 0, 0, 0.1984], ["Cu", "2g", 0, 0, 0.3995], ["Zn", "1c", 0.5, 0.5, 0], ["Zn", "2e", 0, 0.5, 0.5], ["Zn", "2h", 0.5, 0.5, 0.1982], ["Zn", "2h", 0.5, 0.5, 0.3994], ["Zn", "4i", 0, 0.5, 0.0973], ["Zn", "4i", 0, 0.5, 0.2987]], "relaxed_in": "r²SCAN", "before_relaxation": {"source": "a calculated one from the Alexandria database", "space_group": "P4/mmm", "cell": {"a": 3.79, "c": 19.045}, "sites": [["Ni", "1a", 0, 0, 0], ["Cu", "2g", 0, 0, 0.1985], ["Cu", "2g", 0, 0, 0.3994], ["Zn", "1c", 0.5, 0.5, 0], ["Zn", "2e", 0, 0.5, 0.5], ["Zn", "2h", 0.5, 0.5, 0.1983], ["Zn", "2h", 0.5, 0.5, 0.3995], ["Zn", "4i", 0, 0.5, 0.0973], ["Zn", "4i", 0, 0.5, 0.2985]]}}, "values": {"formation_energy_eV_per_atom": -0.076, "energy_above_hull_meV_per_atom": 49, "cohesive_energy_eV_per_atom": 2.19, "band_gap_eV": 0.0, "states_at_fermi_level_per_eV_per_atom": 0.21, "unenhanced_sommerfeld_coefficient_mJ_per_K2_per_mol_of_atoms": 0.49, "density_g_per_cm3": 8.27, "volume_Å3_per_atom": 12.99, "magnetic_order": "none", "dimensions_of_bonding": 3, "is_polar": false, "nearest_neighbours_Å": {"Ni–Zn": 2.6, "Zn–Zn": 2.6, "Cu–Zn": 2.64}, "neighbours": {"Ni": "12 Zn (8 at 2.60 and 4 at 2.64 Å) [cuboctahedron]", "Cu1 and Cu2": "12 Zn at 2.64 to 2.65 Å [cuboctahedron]", "Zn1": "8 Zn at 2.60 Å and 4 Ni at 2.64 Å [cuboctahedron]", "Zn2, Zn3, Zn4 and Zn6": "8 Zn at 2.64 to 2.65 Å and 4 Cu at 2.64 to 2.65 Å [cuboctahedron]", "Zn5": "2 Ni at 2.60 Å, 8 Zn (2 at 2.60, 4 at 2.64 and 2 at 2.65 Å) and 2 Cu at 2.65 Å [cuboctahedron]"}, "shortest_distances_of_other_pairs_Å": {"Ni–Cu": 3.69, "Ni–Ni": 3.73, "Cu–Cu": 3.73}, "lowest_mixture_of_other_formulas": [{"formula": "Cu17Zn35", "space_group": "P1", "share_of_atoms": 0.573, "formation_energy_eV_per_atom": -0.115, "structure_is_from": "the Materials Project"}, {"formula": "Ni2Zn11", "space_group": "I-43m", "share_of_atoms": 0.325, "formation_energy_eV_per_atom": -0.168, "structure_is_from": "the Materials Project"}, {"formula": "CuZn7", "space_group": "P-6m2", "share_of_atoms": 0.102, "formation_energy_eV_per_atom": -0.048, "structure_is_from": "Alexandria"}], "energy_above_that_mixture_meV_per_atom": 49}, "notes_on_the_results": {"notes": ["No lower state came from starting with parallel or opposed spins."]}, "run_times": {"relaxation_and_ground_state": ["The learned potential PET-OMat, first guess at the structure, which DFT may not use (20 atoms): 6 s on 4 vCPUs (AMD EPYC).", "r²SCAN single point, 7 runs (20 atoms): from 18 s (128 k-points, light settings) to 64 s (128 k-points, spin-polarised, light settings) on 4 vCPUs (Intel Xeon), summing to 4.5 min.", "r²SCAN single point, 5 runs: from 12 s (20 atoms, 900 k-points) to 43 s (40 atoms, 81 k-points, spin-polarised, light settings) on 16 vCPUs, summing to 2.2 min.", "r²SCAN relaxation, 2 runs (20 atoms): 18 s (144 k-points, 6 steps) and 19 s (900 k-points, 4 steps) on 16 vCPUs.", "r²SCAN single point with band energies (20 atoms, 256 k-points, bands at 100 k-points): 10 s on 16 vCPUs (AMD EPYC).", "Together these used 66 vCPU-minutes."]}}